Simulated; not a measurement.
{"formula": "NaCaB5O6(OH)6·5H2O", "space_group": "P-1", "property": "the elastic constants, and the bulk, shear and Young's moduli", "method": {"name": "small strains, starting from the crystal as relaxed in RPBE", "program": "our DFT code", "run_in": "RPBE", "as_run": ["Our DFT code strained the relaxed crystal, in RPBE."], "in_general": "The cell is strained slightly along each independent direction, its atoms are relaxed, and the elastic constants are read from the stresses, in the ground state's own method and magnetic order. The moduli are Hill's means for a dense polycrystal at 0 K. They say how a perfect crystal gives at first, and nothing of when it yields or breaks. Our DFT code, VASP or ABINIT gives the forces and stresses, and our own scripts fit the constants to them. Outside our DFT code they also relax the atoms, and they correct VASP's stress for its cutoff."}, "notes": ["Our DFT code strained the relaxed crystal, in RPBE."], "values": {"bulk_modulus_in_GPa": 18, "shear_modulus_in_GPa": 12, "Young's_modulus_in_GPa": 29}, "structure": {"cell": {"a": 6.965, "b": 9.418, "c": 13.368, "alpha": 104.07, "beta": 90.14, "gamma": 113.14}, "sites": [["Na", "2i", 0.2382, 0.4698, 0.0015], ["Ca", "2i", 0.3179, 0.1377, 0.5193], ["H", "2i", 0.0306, 0.7982, 0.5475], ["H", "2i", 0.081, 0.5661, 0.8347], ["H", "2i", 0.0899, 0.0767, 0.7037], ["H", "2i", 0.0981, 0.1031, 0.9185], ["H", "2i", 0.1283, 0.1445, 0.1128], ["H", "2i", 0.1456, 0.369, 0.3043], ["H", "2i", 0.1365, 0.8262, 0.821], ["H", "2i", 0.2608, 0.4384, 0.628], ["H", "2i", 0.3073, 0.0685, 0.7212], ["H", "2i", 0.3302, 0.1932, 0.9692], ["H", "2i", 0.2462, 0.5986, 0.4665], ["H", "2i", 0.3254, 0.798, 0.0918], ["H", "2i", 0.3304, 0.7908, 0.9719], ["H", "2i", 0.5048, 0.516, 0.6184], ["H", "2i", 0.4157, 0.3795, 0.8054], ["H", "2i", 0.5004, 0.4346, 0.1722], ["B", "2i", 0.0936, 0.6656, 0.2319], ["B", "2i", 0.1977, 0.7771, 0.4218], ["B", "2i", 0.2367, 0.1829, 0.265], ["B", "2i", 0.33, 0.9571, 0.2979], ["B", "2i", 0.4205, 0.8331, 0.7783], ["O", "2i", -0.0016, 0.4674, 0.8552], ["O", "2i", 0.0676, 0.1133, 0.1743], ["O", "2i", 0.0612, 0.8461, 0.4894], ["O", "2i", 0.0662, 0.6458, 0.3304], ["O", "2i", 0.2149, 0.3211, 0.34], ["O", "2i", 0.1888, 0.1923, 0.9763], ["O", "2i", 0.2074, 0.8095, 0.2114], ["O", "2i", 0.221, 0.0662, 0.3239], ["O", "2i", 0.2411, 0.1346, 0.7006], ["O", "2i", 0.2344, 0.7727, 0.8246], ["O", "2i", 0.3741, 0.419, 0.5932], ["O", "2i", 0.305, 0.7145, 0.4857], ["O", "2i", 0.3637, 0.9112, 0.3928], ["O", "2i", 0.3841, 0.7617, 0.028], ["O", "2i", 0.446, 0.2424, 0.2223], ["O", "2i", 0.4617, 0.9629, 0.7391], ["O", "2i", 0.483, 0.4788, 0.8604]], "relaxed_in": "RPBE", "starting_structure": "a measured one from the Crystallography Open Database"}, "notes_on_the_results": {"notes": ["Elastic constants in GPa (atoms relaxed under strains of about 1%, x along a and y in the plane of a and b): C₁₁ = 41.9, C₁₂ = 5.4, C₁₃ = 3.3, C₂₂ = 40.3, C₂₃ = 12.6, C₃₃ = 38.6, C₄₄ = 12.1, C₅₅ = 9.8, C₆₆ = 10.0, C₁₄ = 1.8, C₁₅ = 1.0, C₁₆ = −0.6, C₂₄ = −2.1, C₂₅ = −0.2, C₂₆ = 7.3, C₃₄ = 2.4, C₃₅ = −1.0, C₃₆ = 0.9, C₄₅ = 2.0, C₄₆ = 0.2, C₅₆ = −0.5.", "A polycrystal, by Hill's mean: bulk modulus 17.8 GPa, shear modulus 12.0 GPa, Young's modulus 29.4 GPa, Poisson's ratio 0.22."]}, "run_times": {"this_calculation": ["Our DFT code, RPBE relaxation in a fixed cell for the elastic constants, 13 runs (80 atoms, 24 k-points): from 24 s (2 steps) to 1.8 min (8 steps) on 16 vCPUs, summing to 12 min."]}}